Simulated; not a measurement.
{"formula": "CaMgGe", "space_group": "Pnma", "property": "point defect", "of": {"defect": "interstitial Ca"}, "method": {"name": "HSE06 supercell at one k-point, with the atoms held where r²SCAN left them after a search in PBEsol, and corrected for its size", "program": "VASP 6.6.1, with our DFT code for the band gap and the permittivities, and pydefect 0.10.1 for the correction", "known_error": "This sort of defect wasn't checked systematically, but donors' levels deeper than 0.1 eV were 0.3 eV from measured ones on average, and anion vacancies' 0.5 eV."}, "notes": ["Only its likeliest places were calculated, so a lower one may have been missed. Only the nearest neighbours are listed, so longer bonds may be left out.", "A shallow level's depth isn't the hybrid's own, since the model takes its mass and permittivity from the study in r²SCAN."], "caution": "Some of these results are doubtful; see the notes after them.", "structure": {"cell": {"a": 7.5, "b": 4.439, "c": 8.33}, "sites": [["Ca", "4c", 0.0197, 0.25, 0.1805], ["Mg", "4c", 0.1428, 0.25, 0.5634], ["Ge", "4c", 0.2691, 0.25, 0.8856]], "relaxed_in": "r²SCAN", "starting_structure": "a calculated one from the Materials Project"}, "values": {"host_band_gap_eV": 0.29, "stable_charges": [2, 1, 0], "further_charges_may_be_stable": true, "transition_levels": [{"charges": "+2/+1", "above_valence_band_eV": 0.24, "below_conduction_band_eV": 0.05, "kind": "shallow donor"}, {"charges": "+1/0", "above_valence_band_eV": 0.28, "below_conduction_band_eV": 0.01, "kind": "shallow donor"}]}, "ground_state": {"method": "r²SCAN", "program": "our DFT code", "energy_above_hull_meV_per_atom": 0, "magnetic_order": "none"}, "notes_on_the_results": {"notes": ["Charges from +2 to 0 were calculated, in a supercell of 48 atoms whose images lie 11.2 Å apart. There, at one mean-value k-point, away from Γ, VASP relaxed six defect structures with PBEsol, and then, with r²SCAN, the best at each charge that the defect held. A relaxation stops, often at its first step in the second functional, once it is predicted to gain under 4 meV more in the first or 8 meV in the second, and that gain is counted. One that runs out of steps may have up to 50 meV left. The size correction (after Kumagai and Oba) uses a static permittivity of 24 to 28 by axis, from our DFT code's perturbation theory with r²SCAN. That functional gives this crystal a direct gap of only 0.28 eV, so the permittivity is a rough one, from a coarse k-mesh that avoids the points of high symmetry.", "VASP then ran HSE06 on two of the defect's structures and on the perfect cell, with the atoms held. Those are the states that were stable in r²SCAN or might become so, and the hybrid hasn't tested any other charge. The valence-band top is the perfect cell's highest level, moved by r²SCAN's step from its k-point to the true top, and the gap of 0.3 eV is HSE06's by our DFT code.", "As the Fermi level rises through the gap, the defect's charge goes from +2 to +1, then 0. (+2/+1) is shallow: no deeper state of its electron was found, and a hydrogen-like model with a calculated band mass of 0.6 free-electron masses binds it by roughly 0.049 eV. (+1/0) is shallow: no deeper state of its electron was found, and a hydrogen-like model with a calculated band mass of 0.6 free-electron masses binds it by roughly 0.012 eV. No negative state was found to be stable in the gap.", "Counting from the valence-band top, the study from r²SCAN's energies, in the same gap, has (+2/+1) shallow, about 0.049 eV from the conduction-band bottom by a hydrogen-like model; (+1/0) shallow, about 0.012 eV from the conduction-band bottom by a hydrogen-like model.", "At a charge of +2, it has 1 Mg at 2.66 Å, 4 Ge at 2.76 to 3.01 Å and 3 Ca at 2.79 to 2.88 Å.", "In HSE06 some of the charge is in a band at a charge of +1, so that state is left out.", "No run was made at a negative charge, since the search stops where PBEsol shows no level of the defect's own for more electrons, so such a state isn't ruled out.", "These further numbers aren't settled. A state at a charge of +1 isn't counted, since some of the charge is in a band. If it is counted, then by HSE06's own states, at +2 and +1, (+2/+1) lies 0.13 eV above the valence-band top. The energy of so spread an electron depends on the cell. At its one k-point, the perfect crystal's lowest empty level lies 0.30 eV above the conduction-band bottom, and the electron gains up to 0.12 eV by exchange with itself.", "The remaining notes are on the crystal's structure and ground state.", "Learned potentials relaxed some other structures of this formula and put them higher, and DFT didn't calculate them, so one may still be lower.", "In r²SCAN, a gap as narrow as this crystal's is often half the real one, or less."]}, "run_times": {"this_property": ["Our DFT code, r²SCAN single point (12 atoms, 45 k-points): 7 s on 4 vCPUs (AMD EPYC).", "Our DFT code, HSE06 single point with band energies, 2 runs (12 atoms, 54 k-points, bands at 4 k-points): 96 s to 2.0 min each on 16 vCPUs (AMD EPYC).", "Our DFT code, r²SCAN single point with band energies (12 atoms, 72 k-points, bands at 4 k-points): 12 s on 4 vCPUs (AMD EPYC).", "Our DFT code, r²SCAN DFPT permittivity and Born charges with their ground state (12 atoms, 45 k-points): 3.3 min on 16 vCPUs (AMD EPYC).", "Our DFT code, r²SCAN DFPT Γ-point phonons with their ground state (12 atoms, 45 k-points): 9.2 min on 16 vCPUs (AMD EPYC).", "pydefect, finite-size charge corrections, 7 runs: 2 to 3 s each on 4 vCPUs (AMD EPYC), summing to 18 s.", "Its runs, timed or not, include those on the perfect crystal, and the semilocal search for the defect's structures."]}}